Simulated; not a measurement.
{"formula": "La4CuO7", "space_group": "C2/m", "property": "vacancy", "of": {"defect": "O vacancy", "site": ["O", "2b", 0, 0.5, 0], "charge": 0}, "method": {"name": "r²SCAN supercell, relaxed in a fixed cell", "program": "dft", "known_error": "In 25 pure metals the vacancy's energy was 0.3 eV from the measured one on average and up to 1.1 eV off, and O's in twelve oxides 0.8 eV and up to 1.9; no alloy or metallic compound was checked, and of magnetic compounds only two oxides, whose O vacancies were 0.3 and 0.9 eV too high."}, "notes": ["It is in an antiferromagnetic supercell of 96 atoms that repeats every 10.6 Å.", "In the compound the chemical potential of O is at most its element's, and wherever it is lower, the vacancy costs less by as much.", "Only the neutral defect was calculated, though in a crystal with a gap a charged one may cost less.", "An element's sites are numbered in the order in which the structure lists them.", "The remaining notes are on the crystal's structure and ground state.", "r²SCAN can choose the wrong magnetic order, or give one to a crystal that really has none."], "caution": "Some of these results are doubtful; see the notes after them.", "structure": {"cell": {"a": 13.37, "b": 4.047, "c": 9.219, "beta": 133.11}, "sites": [["La", "4i", 0.2551, 0, 0.8482], ["La", "4i", 0.4177, 0, 0.6185], ["Cu", "2a", 0, 0, 0], ["O", "2b", 0, 0.5, 0], ["O", "4i", 0.0823, 0, 0.894], ["O", "4i", 0.2046, 0, 0.5559], ["O", "4i", 0.3669, 0, 0.2987]], "relaxed_in": "r²SCAN", "starting_structure": "a calculated one, made by putting other elements into a structure from the Materials Project or the Crystallography Open Database and relaxing it with the learned potential PET-OMat"}, "values": {"formation_energy_with_its_atom_put_in_its_element_eV": 2.61, "the_same_with_no_atom_moved_eV": 3.25, "element_as": "O₂ molecules", "change_of_net_moment_muB": 0.0}, "ground_state": {"method": "r²SCAN", "program": "dft", "energy_above_hull_meV_per_atom": 0, "magnetic_order": "antiferromagnetic"}, "notes_on_the_results": {"notes": ["Those differ slightly, which adds to the error of any difference between the runs, and can by itself fail a check.", "Of the sites that DFT relaxed, the cheapest is O1.", "Relaxing moves the nearest atoms: 2 Cu by 0.12 Å inwards.", "The crystal's gap in r²SCAN is 1.06 eV, and the vacancy leaves no level deep in it, and no free electrons or holes. Its filled levels lie up to about 0.3 eV above the valence band, so any electrons that it frees lie there or lower.", "A learned potential (PET-OMat) gave DFT its first guesses, and found no other low minimum by pushing the atoms around this vacancy. Also relaxed: O2, 0.75 eV higher (its largest move is O's 0.65 Å, its shortest new contact is La–O at 2.67 Å and its highest filled level lies about 0.6 eV above the valence band); O4, 1.12 eV higher (its largest move is O's 0.56 Å and its highest filled level lies about 0.8 eV above the valence band). A further site was relaxed only with that potential, which can't rule out O3.", "The remaining notes are on the crystal's structure and ground state.", "Without a U, the gap in r²SCAN of a compound with moments on an open d shell can be several times too narrow."]}, "run_times": {"this_property": ["The learned potential PET-OMat, relaxations of a supercell with a vacancy (95 atoms, 4 defect positions): 67 s on 16 vCPUs (AMD EPYC).", "r²SCAN relaxation in a fixed cell, 8 runs (4 k-points, spin-polarised): from 58 s (96 atoms, 5 steps) to 3.5 min (95 atoms, 10 steps) on 16 vCPUs (AMD EPYC), summing to 18 min.", "r²SCAN relaxation in a fixed cell, with its SCF unconverged (95 atoms, 4 k-points, spin-polarised): 12 min on 16 vCPUs (AMD EPYC).", "r²SCAN relaxation in a fixed cell (95 atoms, 4 k-points, spin-polarised, 7 steps): 50 min on 32 vCPUs (AMD EPYC).", "r²SCAN single point, 10 runs (spin-polarised): from 14 s (24 atoms, 48 k-points) to 2.4 min (95 atoms, 4 k-points) on 16 vCPUs (AMD EPYC), summing to 14 min.", "r²SCAN single point (24 atoms, 16 k-points, spin-polarised): 22 s on 4 vCPUs (AMD EPYC).", "Together these used 38 vCPU-hours.", "Its runs, timed or not, include those on the perfect crystal, but not any shared ones behind its element's energy."]}}